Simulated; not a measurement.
{"formula": "Mn2AlCr3Se8", "space_group": "R-3m", "property": "dielectric response", "method": {"name": "r²SCAN finite displacements for the vibrations and the Born charges, by forces and Berry phases, and HSE06 perturbation theory for the electronic permittivity, at 0 K, in its magnetic order", "program": "dft", "known_error": "In our tests of this method on magnetic insulators in which HSE06 gave a value, most of them with a U, the electronic permittivity was typically 5% from the measured one (12 crystals, whose mean errors reached 10%), and the static one typically 7% (15, many measured at room temperature, whose mean errors reached 21%)."}, "notes": ["Perturbation theory here doesn't take r²SCAN with spin, so the electronic permittivity is HSE06's, on the same structure.", "The indices and the reflectance, at normal incidence, hold well below the gap and above the vibrations, and the polarisability is by Clausius and Mossotti's relation. A single permittivity is a mean over directions, and the single index and the reflectance follow from the mean electronic permittivity. The principal indices are listed lowest first, and the birefringence is their spread.", "Tensors have x along a and y in the plane of a and b, and a Born tensor is that of the atom at its site's listed position, with a row for each direction of the field. An element's sites are numbered in the structure's order.", "The listed frequencies are harmonic, at Γ and transverse, with each degenerate set given once. Stability away from Γ wasn't calculated.", "The remaining notes are on the crystal's structure and ground state.", "r²SCAN can choose the wrong magnetic order, or give one to a crystal that really has none."], "caution": "Some of these results are doubtful; see the notes after them.", "values": {"static_permittivity": 11.0, "electronic_permittivity": 8.25, "ionic_permittivity": 2.74, "refractive_index": 2.87, "principal_refractive_indices": [2.827, 2.894, 2.894], "birefringence": 0.067, "reflectance_below_the_gap": 0.234, "electronic_polarisability_Å3_per_formula_unit": 51.2, "static_permittivity_tensor": [[11.0, 0, 0], [0, 11.0, 0], [0, 0, 10.9]], "electronic_permittivity_tensor": [[8.38, 0, 0], [0, 8.38, 0], [0, 0, 7.99]], "born_charges_e": [{"site": "Mn", "mean": 2.06, "tensor": [[1.96, 0, 0], [0, 1.96, 0], [0, 0, 2.25]]}, {"site": "Al", "mean": 3.05, "tensor": [[2.34, 0, 0], [0, 2.34, 0], [0, 0, 4.46]]}, {"site": "Cr", "mean": 1.91, "tensor": [[1.47, 0, 0], [0, 2.98, -0.43], [0, -0.28, 1.27]]}, {"site": "Se1", "mean": -1.53, "tensor": [[-1.46, 0, 0], [0, -1.46, 0], [0, 0, -1.67]]}, {"site": "Se2", "mean": -1.64, "tensor": [[-1.7, 0.05, 0.21], [0.05, -1.64, -0.12], [0.27, -0.16, -1.58]]}], "infrared_active_frequencies_cm-1": [92, 97, 98, 144, 205, 220, 221, 232, 240, 257, 266, 279, 301, 317], "permittivity_that_each_adds": [0.09, 0.2, 0.02, 0.06, 0.01, 0.12, 0.17, 0.04, 0.0, 1.03, 0.6, 0.02, 0.21, 0.19], "other_optical_frequencies_cm-1": [93, 108, 111, 131, 138, 144, 171, 173, 221, 231, 234, 240], "highest_polar_longitudinal_frequency_cm-1": 336}, "structure": {"cell": {"a": 7.558, "c": 18.407}, "sites": [["Mn", "6c", 0, 0, 0.3757], ["Al", "3a", 0, 0, 0], ["Cr", "9d", 0.5, 0, 0.5], ["Se", "6c", 0, 0, 0.2395], ["Se", "18h", 0.1523, 0.8477, 0.0868]], "relaxed_in": "r²SCAN", "starting_structure": "a calculated one, made by putting other elements into a structure from the Materials Project or the Crystallography Open Database and relaxing it with the learned potential PET-OMat"}, "ground_state": {"method": "r²SCAN", "program": "dft", "energy_above_hull_meV_per_atom": 7, "magnetic_order": "ferromagnetic"}, "notes_on_the_results": {"notes": ["Of the 2.74 that the ions add to the mean permittivity, 1.03 comes from the vibration at 257 cm⁻¹ (kinetic energy 75% Cr and 22% Se) and 0.60 from that at 266 cm⁻¹ (58% Cr, 21% Se and 19% Al). The lowest vibration that adds 0.1 or more is at 97 cm⁻¹ (57% Se, 29% Mn and 14% Cr), and adds 0.20. The polar vibrations' mean frequency, weighted by what each adds and taken over inverse squares, is 209 cm⁻¹. That leaves out those under 97 cm⁻¹, which together add only 0.09.", "The lowest optical vibration's kinetic energy is 75% Se and 16% Cr, and the highest one's 68% Al and 25% Cr.", "Where the gap without exact exchange is narrow or closed, as it is here, HSE06's electronic permittivity can be far off.", "The structure's symmetry forbids piezoelectricity.", "For comparison, the crystal was relaxed again and calculated wholly in PBEsol, with a U of 2.8 eV on Cr and 3.9 eV on Mn. Its volume there is 0.1% smaller. Its gap on the k-mesh is then 0.32 eV. That gives a mean electronic permittivity of 10.81 and a static one of 13.1, with the lowest vibration at 83 cm⁻¹. That relaxation, and any run in PBEsol with phonons or Berry phases, count in this record's times, but not in its values.", "The remaining notes are on the crystal's structure and ground state.", "The gap depends on the magnetic order: on the k-points of the final runs in r²SCAN, an order with opposed spins at +2.7 meV per Mn or Cr atom has a gap about 0.4 eV wider than the given order's.", "Without a U, the gap in r²SCAN of a compound with moments on an open d shell can be several times too narrow."]}, "run_times": {"this_property": ["r²SCAN finite-difference Γ-point phonons with their ground state (14 atoms, 4×4×4 k-mesh, spin-polarised): 6.6 min on 16 vCPUs (Intel Xeon).", "r²SCAN single point with Berry-phase polarisation (14 atoms, 5×5×5 k-mesh, spin-polarised): 18 s on 4 vCPUs (AMD EPYC).", "r²SCAN single point with Berry-phase polarisation, 11 runs (14 atoms, 5×5×5 k-mesh, spin-polarised): 17 to 92 s each on 16 vCPUs, summing to 8.1 min.", "HSE06 single point (14 atoms, 3×3×3 k-mesh, spin-polarised): 30 s on 16 vCPUs (Intel Xeon).", "HSE06 DFPT permittivity and Born charges with their ground state (14 atoms, 3×3×3 k-mesh, further k-points of its own for the field's response, spin-polarised): 11 min on 32 vCPUs (AMD EPYC).", "PBEsol+U single point, 14 runs (14 atoms, spin-polarised): from 7 s (16 k-points, light settings) to 26 s (5×5×5 k-mesh) on 4 vCPUs (AMD EPYC), summing to 3.6 min.", "PBEsol+U search for the lowest filling of the orbitals, 2 runs (14 atoms, 2×2×2 k-mesh, spin-polarised, light settings): 9 to 15 s each on 4 vCPUs (AMD EPYC).", "PBEsol+U relaxation (14 atoms, 4×4×4 k-mesh, spin-polarised, 5 steps): 15 s on 16 vCPUs (AMD EPYC).", "PBEsol+U single point with band energies, 3 runs (14 atoms, 5×5×5 k-mesh, spin-polarised): from 16 s (bands at 34 k-points) to 17 s (bands at 61 k-points) on 16 vCPUs (AMD EPYC), summing to 49 s.", "PBEsol+U DFPT Γ-point phonons, permittivity and Born charges with their ground state (14 atoms, 4×4×4 k-mesh, further k-points of its own for the field's response, spin-polarised): 1.9 min on 16 vCPUs (AMD EPYC).", "Together these used 11 vCPU-hours."]}}